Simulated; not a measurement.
{"subject": "A step of wet etching: the Si–O bond of SiF₃–OGa(OH)₂(H₂O), attacked in water by HF, with 3 further water molecules", "context": "The cluster is a free molecule that stands for one site of a silicate of Ga, with no lattice to hold it. A metal starts with at most four neighbours here, fewer than it has in many solids, and so may react far more easily than its film. Its levels include its uptake of water, which is taken to be fast, so they aren't like for like with a nonmetal's. It can take up only the case's own few waters, which it shares with any second metal, so it may still have too few. The etchant is met in dilute HF. Clusters and etchants are crossed systematically, so this needn't be a workable etch, and one step's rate isn't a film's etch rate.", "cluster_smiles": "[OH][Ga]([OH])(<-[OH2])[O:2][Si:1](F)(F)F", "etchant_smiles": "[FH:3]", "numbered_atoms": "1 is the centre, 2 leaves it, and 3 or an atom like it attacks. Protons on N, O, S and halogens are free to move, so the names are of the starting forms.", "total_charge": 0, "method": {"search": "A learned potential (OrbMol-v2), with a correction for the solvent that we fitted to DFT, searched at random for the complexes, intermediates and saddles, with protons passing directly or by way of the other molecules. It kept only paths on which the named etchant breaks the named bond, though a water may bind the centre too, and which leave the cluster's other bonds whole. So an attack by another of the molecules, on another bond or on a capping group may be faster. It also left out structures with a further bridge to a metal, which can be much lower. Most of that search ran on a quicker network that we taught to copy the potential, which then refined the lowest. A second search tried more of the waters on each metal, and other ways of sharing them and their protons, at the minima and saddles of the likelier paths, and a third did so again at those that then seemed to decide the barrier. DFT converged those that seemed clearly lower, and ωB97M-V chose among them. B3LYP-D4 binds each of a metal's ligands about 10 kJ/mol more weakly than ωB97M-V. That, and its liking for H₃O⁺, were then allowed for in choosing those forms, the paths and the side wells. All structures are closed shells, so no path by way of radicals, or of the solid's own electrons and holes, was searched.", "structures_and_vibrations": "B3LYP-D4 in PySCF, in a C-PCM continuum of water with SMD's radii (but at least 2 Å for metals), then converged the lowest candidates, followed each saddle downhill to both its ends by relaxations in short steps, and gave the vibrations, by differences of its forces. Its basis is def2-SVP on H to F, and def2-TZVP on heavier atoms without the main groups' f functions, with diffuse functions on N, chalcogens and halogens. Every structure, vibration and energy here is from DFT or beyond. ", "energies": "Final energies are single points by PySCF, in the def2-TZVPD basis with density fitting, in SMD's continuum of water at 25 °C, with SMD18's radii for Br and I and at least 2 Å for each metal. Elements past Kr have def2's scalar-relativistic core potentials, and there is no other relativity, no spin–orbit coupling and no counterpoise correction. The second continuum is C-PCM, with 1.2 times the van der Waals radii (1.32 Å for H, and at least 2.4 Å for metals) and no surface tensions. The values in a vacuum are on the same structures. There most ions with two or more negative charges don't bind their last electrons, which only the basis holds in. CCSD(T) is a composite estimate of its basis limit in a vacuum, with ωB97M-V's solvation energy added: Hartree–Fock in quadruple zeta, MP2's correlation extrapolated from triple and quadruple zeta (both by PySCF), and Psi4's DLPNO-CCSD(T) less its local MP2 in triple zeta, with its normal cut-offs, but for a tight one on pairs and looser ones on triples. The bases are jun-cc-pV(n+d)Z for H, B to F and Al to Cl, cc-pwCVnZ for the d block, and aug-cc-pwCVnZ less its highest diffuse shell for the heavier p block, with core potentials from Cu on. The d block's outer cores and the heavier p block's d shells are correlated, and other cores are frozen. On 14 small reactions of ours, the local approximation was 0.014 eV (0.6% of their mean size) from canonical CCSD(T) on average, and at most 0.04 eV (3%), and bound every complex a little too weakly.", "charges_and_bond_orders": "Charges, Wiberg's bond orders (both in intrinsic atomic orbitals) and frontier levels are ωB97M-V's in SMD. Atoms are numbered by their lines in that point's own structure, and angles are in degrees.", "free_energies": "A free energy adds to each method's energy the zero-point and thermal terms of a rigid rotor and harmonic oscillator, with Grimme's free-rotor entropy for soft modes, at 1 mol/L. Each state is the lowest arrangement that was found for it, with no symmetry number or entropy of conformers, so values are for one bond. Changes of conformer and of hydrogen bonds, the moves of protons away from an intermediate's centre or within the reactants' and products' complexes, and a metal's uptake of water are all taken to be fast.", "barriers_and_rates": "The barrier is the largest rise in free energy along the path, from the separate reactants, their complex, or any intermediate that is reached before that rise's top. B3LYP-D4, with estimated thermal terms, judges which minima off the path are so reached. But where such a minimum seemed deep enough to raise the barrier, and its way in lay within about 30 kJ/mol of that top, ωB97M-V at 25 °C settles it for all methods. Every method's barrier is along the path that is lowest by ωB97M-V, which needn't be its own lowest. Rates are Eyring's, with no tunnelling or recrossing. The continuum is that of pure water at 25 °C at every temperature, which is a rough stand-in for a hot or concentrated bath, and its own entropy is counted in the energy. Bringing molecules together costs a gas's entropy here, so a barrier from the separate reactants probably grows too fast with temperature, by roughly 15 kJ/mol in 100 K, and these rates give no reliable activation energy."}, "known_errors": "These calculations missed their check against measurements, in every method. On 31 measured rates of molecules in water, ωB97M-V's barriers are 13 kJ/mol (17%) off on average, which is over a hundredfold in rate. It orders 49 of 53 clearly different pairs of molecules' rates rightly, but its differences are about as far off as the measured ones are large. Against 19 etch rates of Si, Ge and their compounds, each taken as one site's barrier, it's 27 kJ/mol (30%) off, and orders only 16 of 21 clear pairs rightly, so it doesn't predict selectivities. Its 22 activation energies are 30 kJ/mol (51%) too low on average. No molecule tested an oxidation, fluoride's attack on Si, or any bond of Si or Ge but Si–O, and nothing tested HfO₂, ZrO₂, a low-k film or any III–V compound but AlN. For Si–O bonds, ωB97M-V's barriers are 13 kJ/mol (19%) too high on average for four methylsiloxanes with H₃O⁺ and OH⁻, but 30 (30%) too low against six etch rates of silica. In our own tests, three new searches in place of the one, with an earlier and less thorough way of following them up, moved 102 barriers by 4 kJ/mol (6%) on average, 13 of them by over 10, and by at most 26. Converging and vibrating the structures again in a triple-zeta basis on every atom moved 21 smaller cases' barriers by 1.2 kJ/mol (1.4%) on average, and by at most 4. The forces leave out the grid's response. Adding it, on a finer grid, moved 34 structures' free energies by 0.3 kJ/mol on average (0.4% of a typical barrier), and by at most 3.", "separate_reactants": {"about": "The zero of every level is the cluster alone at 1 mol/L, and the etchant together with its waters at 1 mol/L, each in the continuum. Its metal has taken up no more water there, so the other levels include any that it then binds.", "cluster": {"centre": "Si6", "centre's_charge": 2.12, "centre's_neighbours": [{"atoms": "Si6–O5", "group": "O(Ga), which leaves", "length_ang": 1.563, "bond_order": 0.9, "charge": -1.02, "hydrogen_bonds_accepted": 0}, {"atoms": "Si6–F7", "group": "F", "length_ang": 1.595, "bond_order": 0.64, "charge": -0.58, "hydrogen_bonds_accepted": 0, "angle_from_the_leaving_atom": 114}, {"atoms": "Si6–F8", "group": "F", "length_ang": 1.593, "bond_order": 0.65, "charge": -0.57, "hydrogen_bonds_accepted": 0, "angle_from_the_leaving_atom": 112}, {"atoms": "Si6–F9", "group": "F", "length_ang": 1.595, "bond_order": 0.64, "charge": -0.58, "hydrogen_bonds_accepted": 0, "angle_from_the_leaving_atom": 114}], "highest_filled_eV": -11.111, "lowest_empty_eV": 0.315, "imaginary_modes_counted_as_real_per_cm": ["37i"]}, "etchant_with_its_waters": {"molecules": "HF + 3 H₂O", "highest_filled_eV": -11.694}}, "mechanism": "associative: the centre takes a new group, and the bond breaks afterwards", "lowest_path_found": [{"point": "the reactants' complex", "molecules": "GaSiH₄O₄F₃ + HF + 3 H₂O", "free_energy_at_25_C_kJ_per_mol": {"ωB97M-V": -9.2, "PBE0-D3(BJ)": -17.9, "r²SCAN-D4": -20.1, "LC-ωPBE-D3(BJ)": -11.3, "ωB97M-V in C-PCM": -11.4}, "energy_without_thermal_terms_by_ωB97M-V_kJ_per_mol": -72.5, "centre": "Si6", "centre's_charge": 2.11, "centre's_neighbours": [{"atoms": "Si6–O5", "group": "O(Ga), which leaves", "length_ang": 1.563, "bond_order": 0.9, "charge": -1.01, "hydrogen_bonds_accepted": 0}, {"atoms": "Si6–F7", "group": "F", "length_ang": 1.593, "bond_order": 0.65, "charge": -0.57, "hydrogen_bonds_accepted": 0, "angle_from_the_leaving_atom": 112}, {"atoms": "Si6–F8", "group": "F", "length_ang": 1.597, "bond_order": 0.64, "charge": -0.57, "hydrogen_bonds_accepted": 0, "angle_from_the_leaving_atom": 114}, {"atoms": "Si6–F9", "group": "F", "length_ang": 1.594, "bond_order": 0.64, "charge": -0.57, "hydrogen_bonds_accepted": 0, "angle_from_the_leaving_atom": 114}]}, {"point": "saddle 1", "what": "Between the two ends of its descents, Si6–F10 forms.", "unstable_mode_per_cm": "87i", "that_mode_mostly_changes": ["Si6–F10"], "free_energy_at_25_C_kJ_per_mol": {"ωB97M-V": 4.6, "PBE0-D3(BJ)": 11.4, "r²SCAN-D4": -5.4, "LC-ωPBE-D3(BJ)": 11.2, "ωB97M-V in C-PCM": 3.0}, "energy_without_thermal_terms_by_ωB97M-V_kJ_per_mol": -66.4, "centre": "Si6", "centre's_charge": 2.07, "centre's_neighbours": [{"atoms": "Si6–O5", "group": "O(Ga), which leaves", "length_ang": 1.567, "bond_order": 0.89, "charge": -1.02, "hydrogen_bonds_accepted": 0}, {"atoms": "Si6–F7", "group": "F", "length_ang": 1.632, "bond_order": 0.58, "charge": -0.59, "hydrogen_bonds_accepted": 1, "angle_from_the_leaving_atom": 105}, {"atoms": "Si6–F8", "group": "F", "length_ang": 1.596, "bond_order": 0.64, "charge": -0.57, "hydrogen_bonds_accepted": 0, "angle_from_the_leaving_atom": 118}, {"atoms": "Si6–F9", "group": "F", "length_ang": 1.597, "bond_order": 0.64, "charge": -0.57, "hydrogen_bonds_accepted": 0, "angle_from_the_leaving_atom": 120}, {"atoms": "Si6–F10", "group": "F", "length_ang": 2.506, "bond_order": 0.13, "charge": -0.66, "hydrogen_bonds_accepted": 2, "angle_from_the_leaving_atom": 83}]}, {"point": "intermediate 1", "what": "an adduct", "molecules": "GaSiH₇O₅F₄ + 2 H₂O", "free_energy_at_25_C_kJ_per_mol": {"ωB97M-V": -25.4, "PBE0-D3(BJ)": -15.6, "r²SCAN-D4": -29.4, "LC-ωPBE-D3(BJ)": -18.3, "ωB97M-V in C-PCM": -24.1}, "energy_without_thermal_terms_by_ωB97M-V_kJ_per_mol": -104.5, "centre": "Si6", "centre's_charge": 2.03, "centre's_neighbours": [{"atoms": "Si6–O5", "group": "O(Ga), which leaves", "length_ang": 1.613, "bond_order": 0.79, "charge": -1.03, "hydrogen_bonds_accepted": 0}, {"atoms": "Si6–F7", "group": "F", "length_ang": 1.639, "bond_order": 0.59, "charge": -0.6, "hydrogen_bonds_accepted": 0, "angle_from_the_leaving_atom": 121}, {"atoms": "Si6–F8", "group": "F", "length_ang": 1.728, "bond_order": 0.48, "charge": -0.62, "hydrogen_bonds_accepted": 1, "angle_from_the_leaving_atom": 93}, {"atoms": "Si6–F9", "group": "F", "length_ang": 1.635, "bond_order": 0.6, "charge": -0.6, "hydrogen_bonds_accepted": 0, "angle_from_the_leaving_atom": 120}, {"atoms": "Si6–F10", "group": "F", "length_ang": 1.742, "bond_order": 0.47, "charge": -0.61, "hydrogen_bonds_accepted": 1, "angle_from_the_leaving_atom": 95}]}, {"point": "saddle 2", "what": "Between the two ends of its descents, H16 moves from O11 to O5.", "unstable_mode_per_cm": "495i", "that_mode_mostly_changes": ["O11–H16", "O5–H16"], "free_energy_at_25_C_kJ_per_mol": {"ωB97M-V": -14.6, "PBE0-D3(BJ)": -16.4, "r²SCAN-D4": -27.5, "LC-ωPBE-D3(BJ)": -15.3, "ωB97M-V in C-PCM": -13.5}, "energy_without_thermal_terms_by_ωB97M-V_kJ_per_mol": -71.8, "centre": "Si6", "centre's_charge": 2.06, "centre's_neighbours": [{"atoms": "Si6–O5", "group": "OH(Ga), which leaves", "length_ang": 1.675, "bond_order": 0.65, "charge": -0.91, "hydrogen_bonds_accepted": 0}, {"atoms": "Si6–F7", "group": "F", "length_ang": 1.673, "bond_order": 0.54, "charge": -0.63, "hydrogen_bonds_accepted": 0, "angle_from_the_leaving_atom": 91}, {"atoms": "Si6–F8", "group": "F", "length_ang": 1.7, "bond_order": 0.5, "charge": -0.61, "hydrogen_bonds_accepted": 0, "angle_from_the_leaving_atom": 90}, {"atoms": "Si6–F9", "group": "F", "length_ang": 1.644, "bond_order": 0.58, "charge": -0.58, "hydrogen_bonds_accepted": 1, "angle_from_the_leaving_atom": 120}, {"atoms": "Si6–F10", "group": "F", "length_ang": 1.629, "bond_order": 0.61, "charge": -0.59, "hydrogen_bonds_accepted": 0, "angle_from_the_leaving_atom": 122}], "other_changing_bonds": [{"atoms": "O5–H16", "length_ang": 1.196, "bond_order": 0.41}, {"atoms": "O11–H16", "length_ang": 1.221, "bond_order": 0.41}], "other_imaginary_modes_counted_as_real_per_cm": ["13i"]}, {"point": "intermediate 2", "what": "an adduct", "molecules": "GaSiH₅O₄F₄ + 3 H₂O", "free_energy_at_25_C_kJ_per_mol": {"ωB97M-V": -19.1, "PBE0-D3(BJ)": -17.9, "r²SCAN-D4": -27.1, "LC-ωPBE-D3(BJ)": -17.0, "ωB97M-V in C-PCM": -17.3}, "energy_without_thermal_terms_by_ωB97M-V_kJ_per_mol": -88.7, "centre": "Si6", "centre's_charge": 2.08, "centre's_neighbours": [{"atoms": "Si6–O5", "group": "OH(Ga), which leaves", "length_ang": 1.693, "bond_order": 0.6, "charge": -0.85, "hydrogen_bonds_accepted": 0}, {"atoms": "Si6–F7", "group": "F", "length_ang": 1.705, "bond_order": 0.49, "charge": -0.6, "hydrogen_bonds_accepted": 0, "angle_from_the_leaving_atom": 86}, {"atoms": "Si6–F8", "group": "F", "length_ang": 1.667, "bond_order": 0.55, "charge": -0.63, "hydrogen_bonds_accepted": 0, "angle_from_the_leaving_atom": 91}, {"atoms": "Si6–F9", "group": "F", "length_ang": 1.624, "bond_order": 0.61, "charge": -0.59, "hydrogen_bonds_accepted": 0, "angle_from_the_leaving_atom": 122}, {"atoms": "Si6–F10", "group": "F", "length_ang": 1.624, "bond_order": 0.61, "charge": -0.59, "hydrogen_bonds_accepted": 0, "angle_from_the_leaving_atom": 122}]}, {"point": "saddle 3", "what": "Between the two ends of its descents, Si6–O12 forms.", "unstable_mode_per_cm": "77i", "that_mode_mostly_changes": ["Si6–O12"], "free_energy_at_25_C_kJ_per_mol": {"ωB97M-V": -0.6, "PBE0-D3(BJ)": 5.6, "r²SCAN-D4": -5.0, "LC-ωPBE-D3(BJ)": 4.5, "ωB97M-V in C-PCM": -4.2}, "energy_without_thermal_terms_by_ωB97M-V_kJ_per_mol": -71.9, "centre": "Si6", "centre's_charge": 2.06, "centre's_neighbours": [{"atoms": "Si6–O5", "group": "OH(Ga), which leaves", "length_ang": 1.73, "bond_order": 0.56, "charge": -0.83, "hydrogen_bonds_accepted": 0}, {"atoms": "Si6–F7", "group": "F", "length_ang": 1.676, "bond_order": 0.53, "charge": -0.6, "hydrogen_bonds_accepted": 0, "angle_from_the_leaving_atom": 86}, {"atoms": "Si6–F8", "group": "F", "length_ang": 1.621, "bond_order": 0.6, "charge": -0.6, "hydrogen_bonds_accepted": 0, "angle_from_the_leaving_atom": 107}, {"atoms": "Si6–F9", "group": "F", "length_ang": 1.638, "bond_order": 0.6, "charge": -0.6, "hydrogen_bonds_accepted": 0, "angle_from_the_leaving_atom": 146}, {"atoms": "Si6–F10", "group": "F", "length_ang": 1.663, "bond_order": 0.55, "charge": -0.63, "hydrogen_bonds_accepted": 0, "angle_from_the_leaving_atom": 88}, {"atoms": "Si6–O12", "group": "OH₂", "length_ang": 2.963, "bond_order": 0.05, "charge": -0.72, "hydrogen_bonds_accepted": 1, "angle_from_the_leaving_atom": 72}]}, {"point": "intermediate 3", "what": "an adduct", "molecules": "GaSiH₉O₆F₄ + H₂O", "free_energy_at_25_C_kJ_per_mol": {"ωB97M-V": -29.9, "PBE0-D3(BJ)": -15.8, "r²SCAN-D4": -34.7, "LC-ωPBE-D3(BJ)": -23.2, "ωB97M-V in C-PCM": -28.7}, "energy_without_thermal_terms_by_ωB97M-V_kJ_per_mol": -115.1, "centre": "Si6", "centre's_charge": 1.99, "centre's_neighbours": [{"atoms": "Si6–O5", "group": "OH(Ga), which leaves", "length_ang": 1.821, "bond_order": 0.46, "charge": -0.82, "hydrogen_bonds_accepted": 0}, {"atoms": "Si6–F7", "group": "F", "length_ang": 1.699, "bond_order": 0.5, "charge": -0.61, "hydrogen_bonds_accepted": 1, "angle_from_the_leaving_atom": 88}, {"atoms": "Si6–F8", "group": "F", "length_ang": 1.668, "bond_order": 0.55, "charge": -0.63, "hydrogen_bonds_accepted": 0, "angle_from_the_leaving_atom": 91}, {"atoms": "Si6–F9", "group": "F", "length_ang": 1.669, "bond_order": 0.54, "charge": -0.63, "hydrogen_bonds_accepted": 0, "angle_from_the_leaving_atom": 175}, {"atoms": "Si6–F10", "group": "F", "length_ang": 1.705, "bond_order": 0.49, "charge": -0.6, "hydrogen_bonds_accepted": 1, "angle_from_the_leaving_atom": 88}, {"atoms": "Si6–O13", "group": "OH₂", "length_ang": 1.878, "bond_order": 0.41, "charge": -0.71, "hydrogen_bonds_accepted": 0, "angle_from_the_leaving_atom": 88}]}, {"point": "saddle 4", "what": "Between the two ends of its descents, H24 moves from O13 to O4.", "unstable_mode_per_cm": "580i", "that_mode_mostly_changes": ["O13–H24", "O4–H24"], "free_energy_at_25_C_kJ_per_mol": {"ωB97M-V": -32.5, "PBE0-D3(BJ)": -21.1, "r²SCAN-D4": -41.0, "LC-ωPBE-D3(BJ)": -28.5, "ωB97M-V in C-PCM": -30.6}, "energy_without_thermal_terms_by_ωB97M-V_kJ_per_mol": -108.6, "note": "By ωB97M-V, with the thermal terms, it lies under a neighbouring minimum, and so is no barrier from that side.", "centre": "Si6", "centre's_charge": 1.98, "centre's_neighbours": [{"atoms": "Si6–O5", "group": "OH(Ga), which leaves", "length_ang": 1.844, "bond_order": 0.44, "charge": -0.81, "hydrogen_bonds_accepted": 0}, {"atoms": "Si6–F7", "group": "F", "length_ang": 1.709, "bond_order": 0.49, "charge": -0.61, "hydrogen_bonds_accepted": 1, "angle_from_the_leaving_atom": 88}, {"atoms": "Si6–F8", "group": "F", "length_ang": 1.679, "bond_order": 0.53, "charge": -0.64, "hydrogen_bonds_accepted": 0, "angle_from_the_leaving_atom": 89}, {"atoms": "Si6–F9", "group": "F", "length_ang": 1.676, "bond_order": 0.54, "charge": -0.64, "hydrogen_bonds_accepted": 0, "angle_from_the_leaving_atom": 178}, {"atoms": "Si6–F10", "group": "F", "length_ang": 1.72, "bond_order": 0.48, "charge": -0.61, "hydrogen_bonds_accepted": 1, "angle_from_the_leaving_atom": 88}, {"atoms": "Si6–O13", "group": "OH", "length_ang": 1.805, "bond_order": 0.49, "charge": -0.79, "hydrogen_bonds_accepted": 1, "angle_from_the_leaving_atom": 88}], "other_changing_bonds": [{"atoms": "O4–H24", "length_ang": 1.188, "bond_order": 0.43}, {"atoms": "O13–H24", "length_ang": 1.228, "bond_order": 0.39}]}, {"point": "intermediate 4", "what": "an adduct", "molecules": "GaSiH₁₁O₇F₄", "free_energy_at_25_C_kJ_per_mol": {"ωB97M-V": -31.1, "PBE0-D3(BJ)": -8.3, "r²SCAN-D4": -32.3, "LC-ωPBE-D3(BJ)": -21.3, "ωB97M-V in C-PCM": -27.2}, "energy_without_thermal_terms_by_ωB97M-V_kJ_per_mol": -111.1, "centre": "Si6", "centre's_charge": 1.97, "centre's_neighbours": [{"atoms": "Si6–O5", "group": "OH(Ga), which leaves", "length_ang": 1.863, "bond_order": 0.43, "charge": -0.82, "hydrogen_bonds_accepted": 0}, {"atoms": "Si6–F7", "group": "F", "length_ang": 1.732, "bond_order": 0.46, "charge": -0.61, "hydrogen_bonds_accepted": 1, "angle_from_the_leaving_atom": 89}, {"atoms": "Si6–F8", "group": "F", "length_ang": 1.691, "bond_order": 0.52, "charge": -0.65, "hydrogen_bonds_accepted": 0, "angle_from_the_leaving_atom": 177}, {"atoms": "Si6–F9", "group": "F", "length_ang": 1.699, "bond_order": 0.51, "charge": -0.65, "hydrogen_bonds_accepted": 0, "angle_from_the_leaving_atom": 89}, {"atoms": "Si6–F10", "group": "F", "length_ang": 1.699, "bond_order": 0.52, "charge": -0.65, "hydrogen_bonds_accepted": 0, "angle_from_the_leaving_atom": 87}, {"atoms": "Si6–O13", "group": "OH", "length_ang": 1.761, "bond_order": 0.54, "charge": -0.87, "hydrogen_bonds_accepted": 1, "angle_from_the_leaving_atom": 89}], "imaginary_modes_counted_as_real_per_cm": ["84i"]}, {"point": "saddle 5", "what": "Between the two ends of its descents, Si6–O5 breaks.", "unstable_mode_per_cm": "69i", "that_mode_mostly_changes": ["O5–Si6"], "free_energy_at_25_C_kJ_per_mol": {"ωB97M-V": 3.3, "PBE0-D3(BJ)": 18.3, "r²SCAN-D4": 0.0, "LC-ωPBE-D3(BJ)": 14.7, "ωB97M-V in C-PCM": 8.9}, "energy_without_thermal_terms_by_ωB97M-V_kJ_per_mol": -82.0, "centre": "Si6", "centre's_charge": 2.03, "centre's_neighbours": [{"atoms": "Si6–O5", "group": "OH(Ga), which leaves", "length_ang": 2.846, "bond_order": 0.07, "charge": -0.9, "hydrogen_bonds_accepted": 0}, {"atoms": "Si6–F7", "group": "F", "length_ang": 1.705, "bond_order": 0.49, "charge": -0.6, "hydrogen_bonds_accepted": 1, "angle_from_the_leaving_atom": 87}, {"atoms": "Si6–F8", "group": "F", "length_ang": 1.629, "bond_order": 0.59, "charge": -0.61, "hydrogen_bonds_accepted": 0, "angle_from_the_leaving_atom": 176}, {"atoms": "Si6–F9", "group": "F", "length_ang": 1.673, "bond_order": 0.55, "charge": -0.63, "hydrogen_bonds_accepted": 0, "angle_from_the_leaving_atom": 83}, {"atoms": "Si6–F10", "group": "F", "length_ang": 1.661, "bond_order": 0.56, "charge": -0.58, "hydrogen_bonds_accepted": 1, "angle_from_the_leaving_atom": 73}, {"atoms": "Si6–O13", "group": "OH", "length_ang": 1.688, "bond_order": 0.66, "charge": -0.87, "hydrogen_bonds_accepted": 1, "angle_from_the_leaving_atom": 76}]}, {"point": "the products' complex", "molecules": "GaH₈O₅⁺ + SiHOF₄⁻ + H₂O", "free_energy_at_25_C_kJ_per_mol": {"ωB97M-V": -13.2, "PBE0-D3(BJ)": -1.7, "r²SCAN-D4": -17.0, "LC-ωPBE-D3(BJ)": -3.9, "ωB97M-V in C-PCM": -0.7}, "energy_without_thermal_terms_by_ωB97M-V_kJ_per_mol": -95.4, "centre": "Si6", "centre's_charge": 2.04, "centre's_neighbours": [{"atoms": "Si6–O5", "group": "OH(Ga), which leaves", "length_ang": 3.802, "bond_order": 0, "charge": -0.89, "hydrogen_bonds_accepted": 1}, {"atoms": "Si6–F7", "group": "F", "length_ang": 1.634, "bond_order": 0.6, "charge": -0.6, "hydrogen_bonds_accepted": 0}, {"atoms": "Si6–F8", "group": "F", "length_ang": 1.735, "bond_order": 0.47, "charge": -0.61, "hydrogen_bonds_accepted": 1}, {"atoms": "Si6–F9", "group": "F", "length_ang": 1.681, "bond_order": 0.53, "charge": -0.65, "hydrogen_bonds_accepted": 0}, {"atoms": "Si6–F10", "group": "F", "length_ang": 1.641, "bond_order": 0.58, "charge": -0.6, "hydrogen_bonds_accepted": 0}, {"atoms": "Si6–O11", "group": "OH", "length_ang": 1.65, "bond_order": 0.73, "charge": -0.91, "hydrogen_bonds_accepted": 1}], "imaginary_modes_counted_as_real_per_cm": ["17i"]}], "barrier": {"at_25_C_kJ_per_mol": {"ωB97M-V": 34.3, "PBE0-D3(BJ)": 36.2, "r²SCAN-D4": 34.7, "LC-ωPBE-D3(BJ)": 38.0, "ωB97M-V in C-PCM": 37.6}, "range_over_the_methods_kJ_per_mol": 3.7, "that_range_as_percent_of_ωB97M-V's_barrier": 11, "by_ωB97M-V_it_runs": "from intermediate 4 to saddle 5", "its_parts_by_ωB97M-V_kJ_per_mol": {"energy_in_a_vacuum": -66.6, "the_continuum": 95.8, "zero_point_energy": 3.2, "thermal_enthalpy": -2.9, "minus_T_times_entropy": 4.9}, "the_same_rise_by_the_structures'_B3LYP-D4_kJ_per_mol": 27.1}, "rates": [{"celsius": 25, "barrier_by_ωB97M-V_kJ_per_mol": 34.3, "log10_of_the_rate_per_second_with_1_mol_per_L_of_etchant": {"ωB97M-V": 6.8, "PBE0-D3(BJ)": 6.5, "r²SCAN-D4": 6.7, "LC-ωPBE-D3(BJ)": 6.1, "ωB97M-V in C-PCM": 6.2}}, {"celsius": 80, "barrier_by_ωB97M-V_kJ_per_mol": 35.3, "log10_of_the_rate_per_second_with_1_mol_per_L_of_etchant": {"ωB97M-V": 7.6, "PBE0-D3(BJ)": 7.3, "r²SCAN-D4": 7.7, "LC-ωPBE-D3(BJ)": 7.2, "ωB97M-V in C-PCM": 7.3}}], "another_path": {"mechanism": "associative: the centre takes a new group, and the bond breaks afterwards", "points": ["the reactants' complex", "saddle 1", "intermediate 1", "saddle 2", "intermediate 2", "saddle 3", "intermediate 3", {"point": "saddle 6", "what": "Between the two ends of its descents, Si6–O5 breaks and H16 moves from O13 to O4.", "unstable_mode_per_cm": "67i", "that_mode_mostly_changes": ["O5–Si6"], "free_energy_at_25_C_kJ_per_mol": {"ωB97M-V": 6.7, "PBE0-D3(BJ)": 21.4, "r²SCAN-D4": 3.6, "LC-ωPBE-D3(BJ)": 17.3, "ωB97M-V in C-PCM": 12.0}, "energy_without_thermal_terms_by_ωB97M-V_kJ_per_mol": -75.3, "centre": "Si6", "centre's_charge": 2.03, "centre's_neighbours": [{"atoms": "Si6–O5", "group": "OH(Ga), which leaves", "length_ang": 2.912, "bond_order": 0.06, "charge": -0.9, "hydrogen_bonds_accepted": 0}, {"atoms": "Si6–F7", "group": "F", "length_ang": 1.705, "bond_order": 0.5, "charge": -0.61, "hydrogen_bonds_accepted": 1, "angle_from_the_leaving_atom": 83}, {"atoms": "Si6–F8", "group": "F", "length_ang": 1.631, "bond_order": 0.59, "charge": -0.61, "hydrogen_bonds_accepted": 0, "angle_from_the_leaving_atom": 176}, {"atoms": "Si6–F9", "group": "F", "length_ang": 1.679, "bond_order": 0.54, "charge": -0.64, "hydrogen_bonds_accepted": 0, "angle_from_the_leaving_atom": 85}, {"atoms": "Si6–F10", "group": "F", "length_ang": 1.65, "bond_order": 0.58, "charge": -0.61, "hydrogen_bonds_accepted": 0, "angle_from_the_leaving_atom": 73}, {"atoms": "Si6–O13", "group": "OH", "length_ang": 1.69, "bond_order": 0.65, "charge": -0.86, "hydrogen_bonds_accepted": 1, "angle_from_the_leaving_atom": 76}], "other_changing_bonds": [{"atoms": "O4–H16", "length_ang": 1.026, "bond_order": 0.65}, {"atoms": "O13–H16", "length_ang": 1.535, "bond_order": 0.17}]}, "the products' complex"], "barrier_at_25_C_kJ_per_mol": {"ωB97M-V": 37.8, "PBE0-D3(BJ)": 39.3, "r²SCAN-D4": 38.3, "LC-ωPBE-D3(BJ)": 40.5, "ωB97M-V in C-PCM": 40.7}}, "ways_into_side_wells": [{"from": "intermediate 4", "to": "an adduct", "point": "saddle 7", "what": "Between the two ends of its descents, Si6–F10 breaks and H16 moves from O4 to F10.", "unstable_mode_per_cm": "38i", "that_mode_mostly_changes": ["Si6–F10"], "free_energy_at_25_C_kJ_per_mol": {"ωB97M-V": 17.0, "PBE0-D3(BJ)": 26.6, "r²SCAN-D4": 12.4, "LC-ωPBE-D3(BJ)": 21.9, "ωB97M-V in C-PCM": 13.6}, "energy_without_thermal_terms_by_ωB97M-V_kJ_per_mol": -58.5, "centre": "Si6", "centre's_charge": 2.01, "centre's_neighbours": [{"atoms": "Si6–O5", "group": "OH(Ga), which leaves", "length_ang": 1.77, "bond_order": 0.53, "charge": -0.82, "hydrogen_bonds_accepted": 0}, {"atoms": "Si6–F7", "group": "F", "length_ang": 1.66, "bond_order": 0.57, "charge": -0.61, "hydrogen_bonds_accepted": 0, "angle_from_the_leaving_atom": 87}, {"atoms": "Si6–F8", "group": "F", "length_ang": 1.672, "bond_order": 0.56, "charge": -0.62, "hydrogen_bonds_accepted": 0, "angle_from_the_leaving_atom": 163}, {"atoms": "Si6–F9", "group": "F", "length_ang": 1.632, "bond_order": 0.58, "charge": -0.61, "hydrogen_bonds_accepted": 0, "angle_from_the_leaving_atom": 98}, {"atoms": "Si6–F10", "group": "FH", "length_ang": 2.789, "bond_order": 0.06, "charge": -0.58, "hydrogen_bonds_accepted": 0, "angle_from_the_leaving_atom": 81}, {"atoms": "Si6–O13", "group": "OH", "length_ang": 1.692, "bond_order": 0.64, "charge": -0.86, "hydrogen_bonds_accepted": 1, "angle_from_the_leaving_atom": 87}], "other_changing_bonds": [{"atoms": "O4–H16", "length_ang": 1.359, "bond_order": 0.29}, {"atoms": "F10–H16", "length_ang": 1.034, "bond_order": 0.52}]}, {"from": "the reactants' complex", "to": "an adduct", "point": "saddle 8", "what": "Between the two ends of its descents, Si6–O13 forms.", "unstable_mode_per_cm": "134i", "that_mode_mostly_changes": ["Si6–O13"], "free_energy_at_25_C_kJ_per_mol": {"ωB97M-V": 11.7, "PBE0-D3(BJ)": 10.0, "r²SCAN-D4": 2.1, "LC-ωPBE-D3(BJ)": 12.7, "ωB97M-V in C-PCM": 17.5}, "energy_without_thermal_terms_by_ωB97M-V_kJ_per_mol": -57.7, "centre": "Si6", "centre's_charge": 2.05, "centre's_neighbours": [{"atoms": "Si6–O5", "group": "O(Ga), which leaves", "length_ang": 1.585, "bond_order": 0.84, "charge": -1.01, "hydrogen_bonds_accepted": 0}, {"atoms": "Si6–F7", "group": "F", "length_ang": 1.605, "bond_order": 0.62, "charge": -0.58, "hydrogen_bonds_accepted": 0, "angle_from_the_leaving_atom": 121}, {"atoms": "Si6–F8", "group": "F", "length_ang": 1.6, "bond_order": 0.64, "charge": -0.57, "hydrogen_bonds_accepted": 0, "angle_from_the_leaving_atom": 118}, {"atoms": "Si6–F9", "group": "F", "length_ang": 1.647, "bond_order": 0.57, "charge": -0.59, "hydrogen_bonds_accepted": 1, "angle_from_the_leaving_atom": 103}, {"atoms": "Si6–O13", "group": "OH₂", "length_ang": 2.293, "bond_order": 0.22, "charge": -0.74, "hydrogen_bonds_accepted": 0, "angle_from_the_leaving_atom": 87}], "other_imaginary_modes_counted_as_real_per_cm": ["28i"]}, {"from": "an adduct", "to": "an adduct", "point": "saddle 9", "what": "Between the two ends of its descents, H22 moves from O13 to O12.", "unstable_mode_per_cm": "396i", "that_mode_mostly_changes": ["O12–H22", "O13–H22"], "free_energy_at_25_C_kJ_per_mol": {"ωB97M-V": 18.7, "PBE0-D3(BJ)": 18.5, "r²SCAN-D4": 3.8, "LC-ωPBE-D3(BJ)": 16.8, "ωB97M-V in C-PCM": 23.6}, "energy_without_thermal_terms_by_ωB97M-V_kJ_per_mol": -44.7, "centre": "Si6", "centre's_charge": 2.01, "centre's_neighbours": [{"atoms": "Si6–O5", "group": "O(Ga), which leaves", "length_ang": 1.614, "bond_order": 0.79, "charge": -1.02, "hydrogen_bonds_accepted": 0}, {"atoms": "Si6–F7", "group": "F", "length_ang": 1.641, "bond_order": 0.58, "charge": -0.61, "hydrogen_bonds_accepted": 0, "angle_from_the_leaving_atom": 123}, {"atoms": "Si6–F8", "group": "F", "length_ang": 1.638, "bond_order": 0.59, "charge": -0.61, "hydrogen_bonds_accepted": 0, "angle_from_the_leaving_atom": 122}, {"atoms": "Si6–F9", "group": "F", "length_ang": 1.688, "bond_order": 0.53, "charge": -0.64, "hydrogen_bonds_accepted": 0, "angle_from_the_leaving_atom": 94}, {"atoms": "Si6–O13", "group": "OH₂", "length_ang": 1.863, "bond_order": 0.44, "charge": -0.77, "hydrogen_bonds_accepted": 0, "angle_from_the_leaving_atom": 91}], "other_changing_bonds": [{"atoms": "O12–H22", "length_ang": 1.27, "bond_order": 0.35}, {"atoms": "O13–H22", "length_ang": 1.146, "bond_order": 0.48}]}, {"from": "an adduct", "to": "an adduct", "point": "saddle 10", "what": "Between the two ends of its descents, H18 moves from O13 to O5.", "unstable_mode_per_cm": "565i", "that_mode_mostly_changes": ["O5–H18", "O13–H18"], "free_energy_at_25_C_kJ_per_mol": {"ωB97M-V": 22.0, "PBE0-D3(BJ)": 17.6, "r²SCAN-D4": 8.3, "LC-ωPBE-D3(BJ)": 18.7, "ωB97M-V in C-PCM": 31.9}, "energy_without_thermal_terms_by_ωB97M-V_kJ_per_mol": -43.6, "centre": "Si6", "centre's_charge": 2.01, "centre's_neighbours": [{"atoms": "Si6–O5", "group": "O(Ga), which leaves", "length_ang": 1.686, "bond_order": 0.63, "charge": -0.91, "hydrogen_bonds_accepted": 1}, {"atoms": "Si6–F7", "group": "F", "length_ang": 1.636, "bond_order": 0.6, "charge": -0.6, "hydrogen_bonds_accepted": 0, "angle_from_the_leaving_atom": 117}, {"atoms": "Si6–F8", "group": "F", "length_ang": 1.745, "bond_order": 0.46, "charge": -0.62, "hydrogen_bonds_accepted": 1, "angle_from_the_leaving_atom": 89}, {"atoms": "Si6–F9", "group": "F", "length_ang": 1.681, "bond_order": 0.52, "charge": -0.64, "hydrogen_bonds_accepted": 0, "angle_from_the_leaving_atom": 90}, {"atoms": "Si6–O11", "group": "OH", "length_ang": 1.658, "bond_order": 0.73, "charge": -0.92, "hydrogen_bonds_accepted": 0, "angle_from_the_leaving_atom": 123}], "other_changing_bonds": [{"atoms": "O5–H18", "length_ang": 1.217, "bond_order": 0.4}, {"atoms": "O13–H18", "length_ang": 1.203, "bond_order": 0.42}]}, {"from": "intermediate 3", "to": "an adduct", "point": "saddle 11", "what": "Between the two ends of its descents, Si6–F10 breaks, H16 moves from O4 to F10 and H22 moves from O13 to O12.", "unstable_mode_per_cm": "77i", "that_mode_mostly_changes": ["Si6–F10"], "free_energy_at_25_C_kJ_per_mol": {"ωB97M-V": 24.0, "PBE0-D3(BJ)": 32.8, "r²SCAN-D4": 14.3, "LC-ωPBE-D3(BJ)": 27.4, "ωB97M-V in C-PCM": 28.2}, "energy_without_thermal_terms_by_ωB97M-V_kJ_per_mol": -46.9, "centre": "Si6", "centre's_charge": 2.01, "centre's_neighbours": [{"atoms": "Si6–O5", "group": "OH(Ga), which leaves", "length_ang": 1.785, "bond_order": 0.52, "charge": -0.81, "hydrogen_bonds_accepted": 0}, {"atoms": "Si6–F7", "group": "F", "length_ang": 1.663, "bond_order": 0.56, "charge": -0.61, "hydrogen_bonds_accepted": 0, "angle_from_the_leaving_atom": 86}, {"atoms": "Si6–F8", "group": "F", "length_ang": 1.667, "bond_order": 0.56, "charge": -0.62, "hydrogen_bonds_accepted": 0, "angle_from_the_leaving_atom": 163}, {"atoms": "Si6–F9", "group": "F", "length_ang": 1.63, "bond_order": 0.58, "charge": -0.61, "hydrogen_bonds_accepted": 0, "angle_from_the_leaving_atom": 98}, {"atoms": "Si6–F10", "group": "F", "length_ang": 2.759, "bond_order": 0.07, "charge": -0.6, "hydrogen_bonds_accepted": 2, "angle_from_the_leaving_atom": 82}, {"atoms": "Si6–O13", "group": "OH", "length_ang": 1.693, "bond_order": 0.64, "charge": -0.86, "hydrogen_bonds_accepted": 1, "angle_from_the_leaving_atom": 88}], "other_changing_bonds": [{"atoms": "O4–H16", "length_ang": 1.202, "bond_order": 0.42}, {"atoms": "F10–H16", "length_ang": 1.143, "bond_order": 0.4}, {"atoms": "O12–H22", "length_ang": 1.039, "bond_order": 0.62}, {"atoms": "O13–H22", "length_ang": 1.475, "bond_order": 0.2}]}], "net_reaction": {"about": "That bond's reaction with the neutral reagent, between separate molecules in the continuum with no explicit water, each at 1 mol/L but for water, which is pure. Against eight measured equilibria, ωB97M-V's net reactions are 28 kJ/mol (109%) too favourable for the four in which HF replaces a borate's OH, and 6 (47%) off on average for the rest. Against the NBS tables (Wagman et al., J. Phys. Chem. Ref. Data 11, Suppl. 2, 1982), ωB97M-V in SMD hydrates a lone HF 14 kJ/mol (43%) too weakly, and a water 4 kJ/mol (16%) too strongly, which by itself makes the side with HF too high.", "smiles": "F + [OH][Ga]([OH])(<-[OH2])[O][Si](F)(F)F >> F[Si](F)(F)F + [OH][Ga]([OH])([OH])<-[OH2]", "free_energy_at_25_C_kJ_per_mol": {"ωB97M-V": 9.2, "PBE0-D3(BJ)": 10.5, "r²SCAN-D4": 5.5, "LC-ωPBE-D3(BJ)": 13.4, "CCSD(T)": 6.3, "ωB97M-V in C-PCM": 11.6}, "energy_without_thermal_terms_by_ωB97M-V_kJ_per_mol": 22.5}, "other_saddles_or_held_points": {"about": "These are the structures' own B3LYP-D4 energies, with no thermal terms, above the reactants' complex. None is on the paths above.", "list": [{"between": ["intermediate 2", "a side reaction's product"], "is_a_saddle": true, "energy_kJ_per_mol": 13.2, "changing_bonds_ang": ["O–H 1.46", "Ga–F 2.64", "O–H 1.25", "O–H 1.18", "O–H 1.05"]}, {"between": ["intermediate 3", "a side reaction's product"], "is_a_saddle": true, "energy_kJ_per_mol": 16.8, "changing_bonds_ang": ["Ga–F 2.67", "Si–O 2.79"]}, {"between": ["intermediate 1", "a side reaction's product"], "is_a_saddle": true, "energy_kJ_per_mol": 25.1, "changing_bonds_ang": ["Ga–F 2.36", "O–H 1.03", "Si–O 2.87", "O–H 1.56"]}, {"between": ["an adduct", "an adduct"], "is_a_saddle": true, "energy_kJ_per_mol": 37.9, "changing_bonds_ang": ["O–H 1.30", "F–H 1.07", "O–H 1.22", "O–H 1.19"]}, {"between": ["intermediate 1", "an adduct"], "is_a_saddle": true, "energy_kJ_per_mol": 39.1, "changing_bonds_ang": ["Si–O 2.58"]}, {"between": ["intermediate 3", "an adduct"], "is_a_saddle": true, "energy_kJ_per_mol": 47.3, "changing_bonds_ang": ["O–H 1.22", "O–H 1.38", "O–H 1.20", "O–H 1.09"]}, {"between": ["an adduct", "an adduct"], "is_a_saddle": true, "energy_kJ_per_mol": 50.7, "changing_bonds_ang": ["O–H 1.42", "O–H 1.08", "O–H 1.42", "F–H 1.32", "O–H 1.07", "O–H 1.07"]}, {"between": ["intermediate 3", "intermediate 1"], "is_a_saddle": true, "energy_kJ_per_mol": 51.8, "changing_bonds_ang": ["Ga–O 2.86", "O–H 1.31", "O–H 1.46", "Si–O 2.06", "O–H 1.06", "O–H 1.14"]}, {"between": ["intermediate 4", "an adduct"], "is_a_saddle": true, "energy_kJ_per_mol": 53.1, "changing_bonds_ang": ["O–H 1.14", "O–H 1.50", "O–H 1.29", "O–H 1.04"]}]}, "starts_in_the_search": 31331, "series": ["SiF₃ bound to a metal through O, in which what changes is the group that leaves", "SiF₃–OGa(OH)₂(H₂O) with each etchant"], "structures_ang": {"the separate cluster": ["O 0.920 -0.813 -2.324", "Ga 0.415 -0.753 -0.580", "O 0.154 -2.187 0.510", "O 1.891 0.256 0.331", "O -1.011 0.410 -0.440", "Si -1.889 1.245 0.548", "F -1.050 2.077 1.620", "F -2.788 2.316 -0.216", "F -2.912 0.373 1.407", "H 1.572 -1.511 -2.487", "H 0.794 -2.894 0.337", "H 2.080 1.150 -0.006", "H 1.824 0.331 1.300"], "the reactants' complex": ["O -1.726 -1.613 1.149", "Ga -0.297 -1.262 0.067", "O 0.639 -2.667 -0.699", "O 0.994 -0.180 0.997", "O -0.890 -0.213 -1.331", "Si -0.882 1.226 -1.940", "F -1.297 1.226 -3.478", "F 0.539 1.954 -1.888", "F -1.890 2.241 -1.236", "F 2.664 -2.104 -1.845", "O 2.919 0.355 -0.676", "O -2.666 0.823 1.926", "O -0.215 1.957 1.789", "H -1.504 -2.183 1.901", "H 0.774 -3.417 -0.098", "H 1.773 0.072 0.397", "H 0.585 0.682 1.359", "H 1.792 -2.373 -1.348", "H 2.927 -0.480 -1.194", "H 2.556 1.022 -1.281", "H -3.269 1.124 1.230", "H -2.401 -0.095 1.659", "H -1.150 1.624 1.869", "H 0.025 2.278 2.672"], "saddle 1": ["O -0.851 1.491 -1.101", "Ga -0.544 -0.443 -1.165", "O -0.967 -1.365 -2.690", "O 1.290 0.010 -1.977", "O 0.267 -1.106 0.361", "Si 0.635 -0.909 1.871", "F 2.201 -1.351 1.984", "F 0.008 -1.912 2.942", "F 0.746 0.566 2.472", "F -1.747 -0.149 2.048", "O -2.347 -0.719 -0.257", "O -1.696 2.264 1.179", "O 3.430 -0.632 -0.558", "H -0.079 2.014 -1.375", "H -1.866 -1.724 -2.639", "H 1.430 -0.373 -2.858", "H 2.094 -0.233 -1.424", "H -1.704 1.373 1.640", "H -2.203 -0.500 0.744", "H -3.073 -0.162 -0.580", "H -1.175 1.861 -0.191", "H -1.046 2.805 1.654", "H 3.181 -0.933 0.334", "H 4.015 0.128 -0.412"], "intermediate 1": ["O 0.558 2.085 2.485", "Ga 0.141 1.079 1.014", "O -1.754 0.721 0.654", "O 0.210 -0.720 2.023", "O 1.267 0.390 -0.247", "Si 1.390 0.204 -1.845", "F 0.111 -0.274 -2.750", "F 1.847 -1.457 -1.711", "F 2.814 0.485 -2.600", "F 0.945 1.847 -2.215", "O -0.167 2.850 -0.068", "O -2.210 -1.626 -0.279", "O 0.296 -2.632 0.164", "H 0.771 1.524 3.245", "H -2.183 1.386 0.089", "H -0.523 -0.891 2.638", "H 0.255 -1.501 1.401", "H 0.929 -2.322 -0.523", "H 0.242 2.697 -0.956", "H 0.281 3.621 0.318", "H -1.963 -0.204 0.260", "H -2.421 -1.611 -1.225", "H -1.339 -2.088 -0.209", "H 0.503 -3.563 0.337"], "saddle 2": ["O -0.255 -3.067 0.361", "Ga 0.191 -1.317 0.594", "O 2.530 0.417 -2.089", "O 0.257 -0.852 2.371", "O -0.814 -0.051 -0.389", "Si -1.142 -0.171 -2.027", "F -2.075 1.217 -1.986", "F -0.179 -1.570 -2.105", "F -0.130 0.539 -3.111", "F -2.408 -1.028 -2.591", "O -1.540 1.914 0.816", "O -0.536 1.541 3.169", "O 2.028 -0.973 0.025", "H 1.712 0.536 -2.607", "H 2.822 1.317 -1.870", "H -1.196 0.915 0.204", "H -2.509 1.936 0.880", "H 2.609 -0.659 0.738", "H -0.081 -1.558 2.943", "H -1.179 1.845 1.765", "H -0.179 0.634 2.939", "H 0.241 2.091 3.353", "H 2.215 -0.400 -0.802", "H -0.383 -3.256 -0.581"], "intermediate 2": ["O 0.593 0.741 2.014", "Ga 1.410 -0.169 0.654", "O 1.683 1.170 -0.747", "O 3.064 -0.918 0.683", "O 0.016 -1.203 -0.175", "Si -0.520 -2.636 0.550", "F 0.640 -2.315 1.757", "F -1.623 -2.863 -0.680", "F -1.694 -2.637 1.671", "F 0.191 -4.063 0.241", "O -0.565 2.293 -1.335", "O -1.454 2.279 1.166", "O -1.027 -0.222 -2.253", "H 1.221 1.236 2.562", "H 2.115 0.841 -1.554", "H -0.439 -0.840 -1.041", "H 3.096 -1.687 1.270", "H 0.843 1.673 -1.032", "H -0.597 3.169 -1.749", "H -0.988 2.372 -0.430", "H -0.730 1.703 1.534", "H -2.273 1.777 1.295", "H -0.998 0.747 -2.059", "H -1.966 -0.448 -2.343"], "saddle 3": ["O 1.378 -2.554 -1.949", "Ga 0.914 -1.561 -0.508", "O 0.516 -2.420 1.061", "O 2.242 -0.214 -0.069", "O -0.592 -0.383 -0.734", "Si -0.830 0.873 -1.899", "F 0.637 0.378 -2.538", "F -1.755 0.268 -3.085", "F -0.477 2.413 -2.332", "F -2.072 1.430 -0.943", "O -1.649 -0.858 1.623", "O 0.933 1.914 0.244", "O -0.553 1.547 2.447", "H 1.463 -2.001 -2.741", "H 0.444 -3.381 0.955", "H 1.801 0.708 0.115", "H 2.813 -0.433 0.687", "H -1.201 -0.432 0.061", "H -2.516 -1.252 1.801", "H -0.986 -1.593 1.649", "H 0.388 1.856 1.078", "H 1.380 2.773 0.259", "H -1.030 0.710 2.243", "H -1.248 2.211 2.574"], "intermediate 3": ["O 2.765 1.780 -0.369", "Ga 1.063 1.131 -0.204", "O 1.411 0.822 1.791", "O -0.583 1.955 0.122", "O 0.553 -0.737 -0.418", "Si -0.977 -1.605 -0.889", "F -1.002 -2.298 0.663", "F -0.098 -2.884 -1.500", "F -2.456 -2.279 -1.270", "F -0.932 -0.775 -2.377", "O -0.419 -0.737 2.838", "O 0.722 1.275 -2.272", "O -1.930 -0.151 -0.180", "H 2.976 1.970 -1.295", "H 0.752 0.201 2.237", "H -0.652 2.282 1.032", "H -2.778 0.016 -0.623", "H 0.364 2.133 -2.556", "H 2.301 0.501 2.006", "H -0.127 -1.297 3.573", "H 1.113 -1.305 0.134", "H 0.062 0.592 -2.536", "H -0.670 -1.358 2.121", "H -1.456 0.768 -0.028"], "saddle 4": ["O 2.742 1.829 -0.371", "Ga 1.085 1.084 -0.196", "O 1.426 0.825 1.792", "O -0.615 1.875 0.163", "O 0.561 -0.757 -0.408", "Si -1.021 -1.579 -0.878", "F -1.083 -2.241 0.697", "F -0.135 -2.902 -1.409", "F -2.484 -2.279 -1.299", "F -0.885 -0.840 -2.426", "O -0.383 -0.734 2.845", "O 0.679 1.259 -2.237", "O -1.894 -0.117 -0.278", "H 2.939 2.027 -1.298", "H 0.775 0.197 2.246", "H -0.721 2.168 1.083", "H -2.708 0.067 -0.769", "H 0.281 2.106 -2.502", "H 2.323 0.531 2.019", "H -0.080 -1.318 3.558", "H 1.141 -1.360 0.081", "H 0.047 0.548 -2.509", "H -0.664 -1.332 2.117", "H -1.327 0.942 -0.023"], "intermediate 4": ["O -0.614 -2.326 -1.779", "Ga -0.276 -0.746 -0.852", "O -1.813 -1.011 0.495", "O 1.113 -1.485 0.402", "O -0.014 1.009 -0.028", "Si 0.314 1.698 1.672", "F -0.838 0.571 2.305", "F 0.538 2.355 3.214", "F 1.449 2.764 0.994", "F -0.939 2.801 1.353", "O -1.626 0.247 -2.109", "O 1.199 -0.159 -2.206", "O 1.546 0.464 1.916", "H 0.028 -3.009 -1.540", "H -1.589 -0.480 1.303", "H 1.357 -0.744 1.091", "H 0.818 -2.264 0.900", "H 1.858 0.457 -1.841", "H -1.940 -1.931 0.778", "H -2.492 0.417 -1.701", "H -0.402 1.699 -0.586", "H 1.699 -0.895 -2.596", "H -1.812 -0.238 -2.931", "H 2.435 0.807 1.745"], "saddle 5": ["O 1.906 -0.766 -2.724", "Ga 0.918 -0.367 -1.236", "O 1.854 -1.889 -0.200", "O 1.792 0.841 0.102", "O -0.793 -0.787 -0.700", "Si -1.943 1.126 1.066", "F -0.369 1.746 1.276", "F -2.610 2.138 2.156", "F -3.357 0.306 0.708", "F -1.464 -0.173 1.983", "O 0.713 -1.938 2.171", "O 0.100 1.369 -2.019", "O -1.953 1.887 -0.440", "H 1.664 -0.193 -3.467", "H 1.438 -2.010 0.709", "H 2.410 0.410 0.717", "H 1.090 1.273 0.651", "H 0.706 2.123 -2.100", "H 1.823 -2.751 -0.647", "H -0.050 -1.330 2.108", "H -0.799 -1.586 -0.154", "H -0.672 1.670 -1.452", "H 0.338 -2.787 2.454", "H -2.744 1.686 -0.964"], "the products' complex": ["O -2.314 0.774 2.536", "Ga -1.297 0.275 1.106", "O 0.624 -0.036 1.509", "O -1.422 -1.812 1.522", "O -1.773 0.041 -0.667", "Si 1.659 0.903 -2.058", "F 1.926 1.732 -3.441", "F 0.474 2.102 -1.648", "F 2.881 -0.177 -2.465", "F 2.491 1.355 -0.719", "O 0.555 -0.319 -1.955", "O 1.002 -2.148 0.039", "O -0.849 2.220 0.638", "H -2.576 0.012 3.075", "H -0.341 -0.099 -1.578", "H -0.771 -2.319 0.991", "H -2.291 -2.202 1.328", "H -2.213 -0.811 -0.803", "H 0.971 -0.854 1.028", "H -0.326 2.281 -0.201", "H 0.935 -1.652 -0.814", "H 1.801 -2.693 -0.017", "H -0.365 2.725 1.312", "H 1.218 0.701 1.282"], "saddle 6": ["O -1.719 -2.120 -2.102", "Ga -0.928 -0.926 -0.967", "O -2.253 -1.299 0.648", "O 0.511 -1.682 0.174", "O -1.225 0.847 -0.590", "Si -0.046 1.539 1.982", "F -0.859 0.133 2.499", "F 0.515 1.934 3.461", "F 0.599 2.860 1.168", "F -1.521 2.278 1.922", "O 2.319 1.138 -1.168", "O 0.533 -0.488 -2.357", "O 1.106 0.527 1.271", "H -2.503 -2.527 -1.707", "H -1.895 -0.840 1.442", "H 0.823 -0.885 0.740", "H 0.211 -2.371 0.791", "H 1.251 0.096 -1.982", "H -2.350 -2.233 0.897", "H 2.282 2.046 -1.512", "H -0.703 1.432 -1.158", "H 0.976 -1.261 -2.744", "H 3.250 0.877 -1.249", "H 1.626 0.924 0.540"], "saddle 7": ["O -0.772 -1.111 -2.599", "Ga -0.414 -0.744 -0.842", "O -2.189 -1.725 -0.326", "O 0.537 -1.842 0.335", "O 1.314 0.315 -1.200", "Si 2.441 1.361 -0.325", "F 3.658 0.369 -0.865", "F 3.507 1.978 0.806", "F 2.536 2.568 -1.420", "F 2.382 -0.797 1.441", "O -3.062 -0.023 1.609", "O -1.128 0.877 -0.033", "O 1.137 1.771 0.671", "H -0.179 -0.643 -3.204", "H -2.812 -1.802 -1.068", "H 1.579 -1.274 0.997", "H -0.024 -2.398 0.897", "H -1.811 0.718 0.670", "H -2.678 -1.274 0.406", "H -3.941 0.388 1.595", "H 1.358 2.262 1.475", "H -0.336 1.369 0.364", "H -2.876 -0.211 2.544", "H 1.773 -0.132 -1.929"], "saddle 8": ["O 1.229 -2.449 1.921", "Ga 0.327 -1.372 0.780", "O 1.515 -0.934 -0.657", "O -1.160 -2.206 -0.086", "O -0.397 0.193 1.388", "Si -0.498 1.734 1.030", "F -0.364 2.245 -0.486", "F -1.406 2.660 1.967", "F 0.960 2.319 1.526", "F -2.242 -0.668 -1.564", "O 3.136 0.962 0.136", "O 0.095 -0.023 -2.613", "O -2.577 1.259 0.187", "H 0.722 -2.636 2.727", "H 1.005 -0.567 -1.468", "H -1.681 -1.555 -0.777", "H -0.976 -3.052 -0.528", "H 3.858 0.639 0.697", "H 2.195 -0.233 -0.388", "H 2.587 1.517 0.721", "H 0.164 0.945 -2.597", "H -0.825 -0.217 -2.294", "H -3.164 0.901 0.871", "H -2.505 0.537 -0.495"], "saddle 9": ["O 0.598 -0.746 -1.681", "Ga 0.045 -0.045 -0.013", "O 2.858 2.241 -0.957", "O 1.355 1.158 0.816", "O -1.704 -0.027 0.532", "Si -2.768 -0.834 1.441", "F -2.744 -0.786 3.081", "F -3.868 -1.859 0.793", "F -3.916 0.404 1.423", "F 2.160 0.536 -2.897", "O -0.432 1.735 -1.069", "O 0.599 -1.515 1.132", "O -1.628 -2.303 1.555", "H 0.905 -1.664 -1.618", "H 1.969 1.641 0.149", "H 1.925 0.696 1.454", "H 2.654 1.688 -1.750", "H 1.197 -2.150 0.710", "H 1.438 -0.076 -2.345", "H -1.226 1.641 -1.622", "H -1.758 -2.908 2.301", "H -0.521 -2.043 1.415", "H 0.265 2.071 -1.659", "H 2.597 3.146 -1.191"], "saddle 10": ["O 2.371 0.604 -0.598", "Ga 0.567 0.729 -0.810", "O 0.156 1.033 -2.703", "O -0.040 2.218 0.098", "O -0.368 -0.813 -0.307", "Si -1.935 -1.296 -0.699", "F -2.106 -2.277 -1.997", "F -2.057 0.067 -1.782", "F -1.792 -2.630 0.315", "F 0.653 2.330 2.409", "O -3.269 -0.778 0.138", "O 2.387 0.134 2.115", "O 0.809 -1.843 1.536", "H 2.748 -0.153 -1.073", "H -0.754 0.690 -2.859", "H 0.335 2.297 1.436", "H -0.999 2.348 0.022", "H 0.186 -1.373 0.620", "H -3.661 0.041 -0.199", "H 0.201 -2.057 2.263", "H 1.826 0.884 2.398", "H 2.566 0.331 1.162", "H 1.424 -1.098 1.866", "H 0.752 0.612 -3.351"], "saddle 11": ["O -1.521 -1.240 -2.731", "Ga -1.107 -0.748 -1.023", "O -2.949 -1.559 -0.449", "O -0.183 -1.845 0.210", "O 0.618 0.236 -1.435", "Si 1.789 1.254 -0.553", "F 2.961 0.233 -1.146", "F 2.898 1.798 0.566", "F 1.887 2.467 -1.637", "F 1.671 -0.843 1.236", "O 0.908 0.997 3.041", "O -1.734 0.923 -0.259", "O 0.512 1.734 0.449", "H -0.875 -0.924 -3.378", "H -3.083 -1.718 0.501", "H 0.765 -1.356 0.764", "H -0.742 -2.320 0.844", "H -2.403 0.863 0.444", "H -3.173 -2.393 -0.897", "H 1.662 1.343 3.541", "H 0.680 1.703 1.422", "H -0.882 1.377 0.124", "H 1.255 0.212 2.558", "H 1.046 -0.195 -2.192"]}, "run_times": ["search by a learned potential (OrbMol-v2) plus a model of solvation, 3 runs (24 atoms): 624 to 833 s each on 32 vCPUs (AMD EPYC).", "convergence of saddles, with the descents to their ends, by B3LYP-D4 in C-PCM water, in PySCF, 30 runs (24 atoms): 328 to 2,078 s each on 8 vCPUs (AMD EPYC, Intel Xeon).", "relaxation of the lowest candidates by B3LYP-D4 in C-PCM water, in PySCF, 14 runs (13 to 24 atoms): 82 to 790 s each on 8 vCPUs (AMD EPYC, Intel Xeon).", "search by a learned potential (OrbMol-v2) plus a model of solvation, 5 runs (11 to 24 atoms): 99 to 2,420 s each on 16 vCPUs (AMD EPYC).", "vibrations by B3LYP-D4 in C-PCM water, in PySCF, 20 runs (13 to 24 atoms): 237 to 1,360 s each on 16 vCPUs (AMD EPYC, Intel Xeon).", "def2-TZVPD single points in PySCF, in four functionals in SMD water, and in ωB97M-V also in C-PCM and a vacuum, 23 runs (24 atoms): 489 to 1,033 s each on 8 vCPUs (AMD EPYC, Intel Xeon).", "relaxation of the lowest candidates by B3LYP-D4 in C-PCM water, in PySCF, 8 runs (2 to 11 atoms): 12 to 134 s each on 4 vCPUs (AMD EPYC, Intel Xeon).", "vibrations by B3LYP-D4 in C-PCM water, in PySCF, 5 runs (2 to 11 atoms): 7 to 166 s each on 4 vCPUs (AMD EPYC, Intel Xeon).", "def2-TZVPD single points in PySCF, in four functionals in SMD water, and in ωB97M-V also in C-PCM and a vacuum, 6 runs (2 to 13 atoms): 11 to 319 s each on 4 vCPUs (AMD EPYC, Intel Xeon).", "search by a learned potential (OrbMol-v2) plus a model of solvation, 3 runs (2 to 10 atoms): 11 to 220 s each on 4 vCPUs (AMD EPYC, Intel Xeon)."]}